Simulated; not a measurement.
{"formula": "Ba3SrTa2O9", "space_group": "P6_3/m", "property": "elastic stiffness", "method": {"name": "r²SCAN, from the stresses under strains of about 1% with the atoms relaxed, at 0 K", "program": "dft", "known_error": "In our tests of r²SCAN on semiconductors and insulators without moments, the bulk modulus was typically 6% from the measured one (167 crystals), and the shear modulus 4%, mostly too high (57)."}, "notes": ["The constants are the independent ones, in Voigt's notation, with x along a and y in the plane of a and b.", "The first three moduli are a polycrystal's, as Hill's means of Reuss's and Voigt's bounds, and they give the sound speeds and the Debye temperature. The hydrostatic bulk modulus is a single crystal's, in the limit of zero pressure. The minimum conductivity is Cahill's estimate of what vibrations alone would carry in the same solid fully disordered, at high temperature, and isn't the crystal's.", "An elastically stable crystal can still have unstable vibrations.", "The values leave out spin–orbit coupling.", "The remaining notes are on the crystal's structure and ground state.", "In a wide-gap oxide of Ti, V, Nb, Ta, Mo or W, the gap in r²SCAN is typically 0 to 15% below the measured edge of absorption, by our tests."], "values": {"bulk_modulus_GPa": 91.6, "shear_modulus_GPa": 38.7, "young_modulus_GPa": 102, "poisson_ratio": 0.31, "elastically_stable": true, "elastic_constants_GPa": {"C11": 166, "C12": 76.7, "C13": 64.7, "C33": 106, "C44": 37.4}, "density_g_per_cm3": 6.74, "hydrostatic_bulk_modulus_GPa": 88.6, "bulk_modulus_bounds_GPa": [88.6, 94.5], "shear_modulus_bounds_GPa": [38.2, 39.3], "universal_anisotropy_index": 0.22, "bulk_over_shear_modulus": 2.36, "young_moduli_along_x_y_z_GPa": [115, 115, 71.9], "linear_compressibilities_along_x_y_z_per_TPa": [2.39, 2.39, 6.49], "longitudinal_sound_speed_km_per_s": 4.61, "transverse_sound_speed_km_per_s": 2.4, "mean_sound_speed_km_per_s": 2.68, "debye_temperature_K": 314, "minimum_lattice_thermal_conductivity_W_per_m_K": 0.81}, "structure": {"cell": {"a": 6.084, "c": 15.465}, "sites": [["Ba", "2a", 0, 0, 0.25], ["Ba", "4f", "1/3", "2/3", 0.1194], ["Sr", "2b", 0, 0, 0], ["Ta", "4f", "1/3", "2/3", 0.6544], ["O", "6h", 0.4758, 0.0452, 0.25], ["O", "12i", 0.1147, 0.3551, 0.5986]], "relaxed_in": "r²SCAN", "starting_structure": "a measured one from the Crystallography Open Database"}, "ground_state": {"method": "r²SCAN", "program": "dft", "energy_above_hull_meV_per_atom": 0, "magnetic_order": "none"}, "run_times": {"this_property": ["r²SCAN relaxation in a fixed cell for the elastic constants, 3 runs (30 atoms, 50 k-points): from 45 s (5 steps) to 55 s (6 steps) on 4 vCPUs (Intel Xeon), summing to 2.4 min.", "r²SCAN relaxation in a fixed cell for the elastic constants, 2 runs (30 atoms, 50 k-points, 8 steps): 38 to 58 s each on 16 vCPUs (AMD EPYC).", "Together these used 35 vCPU-minutes."]}}